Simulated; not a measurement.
{"formula": "ScAlF6", "space_group": "R-3", "property": "band gap under pressure", "method": {"name": "r²SCAN, from cells of slightly less and more volume with the shape and atoms relaxed, at 0 K", "program": "dft", "known_error": "In our tests of r²SCAN on nine mostly stiff crystals without moments, the gap's dE/d ln V was on average 1.0 eV from the measured one and its dE/dP 7 meV per GPa, though a soft crystal's error per GPa can be many times that."}, "notes": ["The remaining notes are on the crystal's structure and ground state.", "The gap of a halide in r²SCAN is typically 25 to 35% too narrow, by our tests."], "caution": "Some of these results are doubtful; see the notes after them.", "structure": {"cell": {"a": 5.223, "c": 13.234}, "sites": [["Sc", "3a", 0, 0, 0], ["Al", "3b", 0, 0, 0.5], ["F", "18f", 0.0195, 0.4344, 0.2454]], "relaxed_in": "r²SCAN", "starting_structure": "a calculated one from the Alexandria database"}, "values": {"gap_slope_with_pressure_meV_per_GPa": 187, "gap_slope_with_log_volume_eV": -3.05, "least_direct_gap_slope_with_log_volume_eV": -3.11, "hydrostatic_bulk_modulus_GPa": 16.3}, "ground_state": {"method": "r²SCAN", "program": "dft", "energy_above_hull_meV_per_atom": 0, "band_gap_eV": 7.52, "magnetic_order": "none"}, "notes_on_the_results": {"notes": ["With 2% less and more volume (steps of 0.02 in ln V), and the shape and atoms relaxed, the pressure changes by +0.32 and −0.33 GPa, which is a bulk modulus of 16.3 GPa. Each 1% of volume changes a by 0.51% and c by −0.02%.", "The r²SCAN gap changes by +58 meV when squeezed and by −64 meV when stretched, so dE/d ln V is −3.05 eV and dE/dP is 186.7 meV per GPa.", "The least direct gap changes by +61 meV when squeezed and by −64 meV when stretched, so its dE/d ln V is −3.11 eV and its dE/dP is 190.7 meV per GPa.", "Its elastic constants give a hydrostatic bulk modulus of 15.4 GPa instead, so the modulus and any slopes are rough."]}, "run_times": {"this_property": ["r²SCAN relaxation in a fixed cell, 5 runs (8 atoms, 7×7×7 k-mesh): from 6 s (3 steps) to 12 s (4 steps) on 16 vCPUs (AMD EPYC), summing to 46 s.", "r²SCAN single point with band energies, 3 runs (8 atoms, 98 k-points): from 5 s to 7 s (both of those: bands at 40 k-points) on 4 vCPUs (AMD EPYC), summing to 19 s.", "Together these used 14 vCPU-minutes."]}}